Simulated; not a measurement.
{"material": "amorphous Ge₂₀Si₁₃Te₆₇", "family": "selector and phase-change alloys", "design": {"base": "Te", "second": "Si", "second_percent": 13, "third": "Ge", "third_percent": 20, "fourth": null, "fourth_percent": 0}, "nominal_atomic_percent": {"Ge": 20.0, "Si": 13.0, "Te": 67.0}, "method": "A learned potential (a NEP) cooled 6 melts of about 100 atoms (starting temperature 1200 K) at 0.7 K/ps, under 0.3 GPa, and another, PET-MAD, annealed them. r²SCAN+rVV10 then relaxed each glass's atoms and volume at 0 K. The melts were cooled under a load, which was chosen to bring six trial glasses near their measured densities. So fast a quench leaves more disorder than a real glass has, and the composition may really crystallise or unmix. VASP then calculated the cells in r²SCAN+rVV10 at one k-point, without spin. A cell counts as relaxed if no force is over 0.15 eV/Å. A learned potential proposes how the ions follow a strain or a field, and directions in which it slides are pinned. That can leave one cell's modulus a fifth too high. The moduli are Voigt's averages, an upper bound. Neighbours are counted within 0.4 Å of the sum of their covalent radii but not across four-membered rings, and their means are over the atoms. The mean bond length averages each kind of bond's median. The formation energy is from the elements' crystals and molecules, whose runs had their own cutoff and k-meshes, with no correction. The electrons' responses are plain r²SCAN's. The spectrum is of independent electrons on a finer mesh, with the empty bands raised by HSE06's shift. Tauc's line is fitted where α is 100,000 to 400,000 per cm. The index is at 1550 nm, from that spectrum alone. The index leaves out the defects' absorption, below the Tauc gap or under 0.25 eV in r²SCAN. A nearly gapless cell's index can be a fifth from the others'.", "check_against_measurements": {"summary": "Against measurements on chalcogenide films and glasses, this method's mean error, and its root-mean-square error in a change, were: density 3% low and 4% (32 cases, and 1 with no value); Young's modulus 14% low and 20% (32 cases); index 7% high and 11% (18 cases); dielectric constant κ 4% high and 24% (8 cases, and 2 with no value); Tauc gap 22% low and 29% (27 cases). Over amorphous materials of all sorts, they were 1% high and 2% for 50 bond lengths, and 1% high and 13% for 53 coordination numbers. Between like materials the Tauc gap did no better than predicting no change. There were too few cases to judge dielectric constant κ. No formation energy or thermal conductivity was compared.", "properties": {"density": {"bar": "met", "least_change_taken_as_resolved": "10%"}, "Young's modulus": {"bar": "missed, with an error in a change of 20%, against a bar of 13% and 44% for predicting no change", "least_change_taken_as_resolved": "22%"}, "refractive index": {"bar": "missed, with an error in a change of 11%, against a bar of 3.5% and 22% for predicting no change", "least_change_taken_as_resolved": "13%"}, "mean bond length": {"bar": "missed, with an error in a change of 2.7% among films, against a bar of 2% and 22% for predicting no change", "least_change_taken_as_resolved": "4%"}, "mean coordination number": {"bar": "missed, with an error in a change of 13% (15% among films), against a bar of 10% and 69% for predicting no change", "least_change_taken_as_resolved": "17%"}}, "failed": {"Tauc gap, between like materials": "an error in a change of 29%, against a bar of 9% and 24% for predicting no change"}}, "remarks": ["Tauc's line is fitted to the cells' mean r²SCAN spectrum of independent electrons, raised by that much, where α is 100,000 to 400,000 cm⁻¹."], "density_g_per_cm3": {"mean": 4.958, "standard_error": 0.034, "cells": 6}, "youngs_modulus_gpa": {"mean": 18.836, "standard_error": 0.958, "cells": 6}, "refractive_index": {"mean": 3.723, "standard_error": 0.055, "cells": 4}, "static_dielectric_constant": {"mean": 19.106, "standard_error": 1.545, "cells": 4}, "tauc_gap_ev": {"mean": 0.735, "standard_error": 0.049, "cells": 4}, "mean_coordination": {"mean": 2.667, "standard_error": 0.018, "cells": 6}, "mean_bond_length_angstrom": {"mean": 2.62, "standard_error": 0.007, "cells": 6}, "formation_energy_ev_per_atom": {"mean": 0.043, "standard_error": 0.003, "cells": 6}, "reuss_lower_bound_on_youngs_modulus_gpa": 17.393, "neighbours": {"Ge": {"Ge": {"number": 0.267, "median_distance_angstrom": 2.506}, "Si": {"number": 0.108, "median_distance_angstrom": 2.416}, "Te": {"number": 3.192, "median_distance_angstrom": 2.649}}, "Si": {"Ge": {"number": 0.167, "median_distance_angstrom": 2.416}, "Si": {"number": 0.282, "median_distance_angstrom": 2.355}, "Te": {"number": 3.551, "median_distance_angstrom": 2.532}}, "Te": {"Ge": {"number": 0.953, "median_distance_angstrom": 2.649}, "Si": {"number": 0.689, "median_distance_angstrom": 2.532}, "Te": {"number": 0.498, "median_distance_angstrom": 2.823}}}, "spectrum": {"note": "Near and below the gap it includes the defect states that so fast a quench leaves.", "photon_energy_ev": [0.2, 0.7, 1.2, 1.7, 2.2, 2.7, 3.2, 3.7], "epsilon_2": [0.0, 0.28, 3.685, 8.133, 10.564, 10.908, 11.043, 10.979]}, "notes_on_the_results": {"remarks": ["HSE06's highest filled and lowest empty levels at Γ, which may be a defect's, lie 0.95, 0.88, 0.65, 1.01 eV apart in the cells. It puts the six levels on each side of the gap 0.36 eV further apart, on average, than r²SCAN does.", "The cells' own indices are 3.700, 3.585, 3.761, 3.846, and those cells' mean density is 4.945 g/cm³.", "These cells' mean spectrum absorbs at the index's wavelength (α is about 5,000 cm⁻¹), so that figure is the real part."]}, "run_times": ["melt and quench on a learned NEP in LAMMPS, and an anneal on PET-MAD-S 1.6, 6 runs (100 atoms): 839 to 873 s each on 4 vCPUs (AMD EPYC).", "r²SCAN+rVV10 relaxation in VASP, 6 runs (100 atoms): 445 to 3,018 s each on 16 vCPUs (AMD EPYC, Intel Xeon).", "r²SCAN response to a field in VASP, 4 runs (100 atoms): 1,345 to 2,995 s each on 16 vCPUs (AMD EPYC, Intel Xeon).", "r²SCAN+rVV10 force constants in VASP, 4 runs (100 atoms): 642 to 947 s each on 16 vCPUs (AMD EPYC, Intel Xeon).", "r²SCAN+rVV10 elastic constants in VASP, 6 runs (100 atoms): 1,178 to 1,995 s each on 16 vCPUs (AMD EPYC, Intel Xeon).", "HSE06 levels in VASP, 4 runs (100 atoms): 143 to 317 s each on 16 vCPUs (AMD EPYC, Intel Xeon).", "r²SCAN optical spectrum in VASP, 4 runs (100 atoms): 488 to 736 s each on 16 vCPUs (AMD EPYC, Intel Xeon)."]}